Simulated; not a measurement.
{"title": "On fluorinated bixbyite In₂O₃(111), with 3.4 F per nm², one In atom takes 1 CO", "sort": "ligand addition", "process": "A model of a step in thermal atomic layer etching. Materials and reagents are varied systematically, so this pair needn't be a known or workable etch.", "surface": "fluorinated bixbyite In₂O₃(111), with 3.4 F per nm². The reacting atom is one of the top In atoms, chosen for its bonds to F. It starts with 3 O and 3 F as neighbours, of which no F is terminal.", "notation": "Each energy is that of its equation's right side less the left, so it's negative where energy is released. What isn't in square brackets is a gas.", "series": [{"series": "On fluorides and fluorinated surfaces, a metal atom takes 1 CO", "what_changes": "the surface", "here": "fluorinated bixbyite In₂O₃(111), with 3.4 F per nm²"}, {"series": "On fluorinated bixbyite In₂O₃(111), with 3.4 F per nm², one In atom takes 1 of a neutral base", "what_changes": "the ligand", "here": "CO"}, {"series": "On fluorinated bixbyite In₂O₃(111), with 3.4 F per nm², one In atom takes one CO after another", "what_changes": "their number", "here": 1}], "method": {"slab": "The slab was cut from the bulk crystal, with 3 trilayers, of which the lowest is held. Some of the top layer's O were each exchanged for two F, at places that were sought with the learned potential PET-MAD and ranked in r²SCAN+rVV10. Its back has the same ending, which is held too. For this record DFT relaxed all but the 43 held atoms of the slab's 126 (In₄₈O₆₆F₁₂), in a periodic cell of 14.32 by 14.32 Å at 120° (1.78 nm²) that is 27.5 Å high.", "dft": "Plane-wave PAW DFT in our DFT code, with a cutoff of 570 eV (around which the plane waves fade out), a 2×2 mesh of k-points shifted from Γ by 0.5 and 0.5 of a step, Gaussian smearing of 0.02 eV and a dipole correction. Each gas is one molecule in a box, at the same cutoff. Structures were converged on r²SCAN+rVV10's own forces, to 0.03 eV/Å unless a doubt says otherwise, by our optimiser, in which a learned potential only chooses the next point. Each energy is then a single point with a search for lower electronic states, magnetic ones included. The values in HSE06-D3(BJ), rev-vdW-DF2, RPBE and ωB97M-V are such single points on r²SCAN+rVV10's structures, and not those methods' own minima or saddles. RPBE has no dispersion term, so can put a state that dispersion binds, as it does a large adsorbed molecule, far too high.", "search": "Each changed surface was searched with the potential PET-MAD-S 1.6, learned from r²SCAN without spin, with D3(BJ) added, in 576 relaxations from random starts, short hot dynamics, ligands placed anew and hops of anions. Only forms in which every ligand is whole and bonded to the reacting atom, and no other metal atom has moved by over 1.6 Å, were counted. Those counts include a deeper search, from new starts and with more moves of anions, for the surface without its In atom and 3 F. The vacancy was also searched without the limit on moves, which gained 0.1 eV at most. Molecules' shapes and spins were searched with the learned potential OrbMol-v2. DFT relaxed the lowest one or few of each, and its own lowest is given. A lower form may exist."}, "known_errors": ["This sort of step hasn't been checked against measurements on surfaces.", "A search with twice the effort and another seed led DFT to a form of one of the changed surfaces over 0.1 eV lower in 11 of 46 repeated cases (by up to 1.33 eV). Those repeats were made without any deeper search. On halides, slabs with 1.5 to 2.1 times the atoms changed 12 cases' energies by 0.076 eV on average (2.1% of their mean size), and by at most 0.22. VASP, on the same structures and where it found the same total moments, changed 26 cases' energies by 0.035 eV on average (1.3% of their mean size), and by at most 0.18. A finer k-mesh changed 24 cases' energies by 0.007 eV on average (0.2% of their mean size), and by at most 0.08.", "With two or more ligands on the atom, one search alone can miss a far lower form. ", "Molecules and crystals passed our check of the changes between like cases, against measured or tabulated enthalpies, which include the vibrations that these energies lack. r²SCAN+rVV10's mean errors, with their shares of the enthalpies' mean size, were 0.17 eV (5%) for 19 sublimations of halides, 0.10 eV (9%) for 13 gaseous dimers and adducts, 0.31 eV (33%) for 9 gas reactions that each exchange two to four F for Cl (half of it from InF₃ alone) and 0.33 eV (35%) for 4 reactions that form gaseous acetylacetonates. In the first two groups its values mostly lie above the enthalpies. On r²SCAN+rVV10's structures the four shares were 4, 8, 50 and 52% in HSE06-D3(BJ); 11, 10, 39 and 46% in rev-vdW-DF2; 43, 42, 41 and 53% in RPBE; 4, 5, 35 and 24% in ωB97M-V.", "Energies are electronic ones, extrapolated to no smearing, with no zero-point, thermal or entropy terms and no spin–orbit coupling. They hold for this slab and coverage, and the slab's size wasn't varied for this case.", "These are differences between minima. No barrier was calculated, nor any decomposition of the ligands, and each gas is the one written molecule, though some would condense or form larger ones."], "values": [{"quantity": "energy for the atom to leave as its plain halide", "definition": "[the starting surface] → [the surface without its In atom and 3 F] + InF₃", "eV": {"r²SCAN+rVV10": 6.65, "HSE06-D3(BJ)": 6.17, "rev-vdW-DF2": 5.54, "RPBE": 3.88, "ωB97M-V": 6.68}, "agreement": "The 4 methods with dispersion agree on the sign, and span 1.14 eV, or 17% of r²SCAN+rVV10's value. RPBE, without dispersion, has the same sign as r²SCAN+rVV10."}, {"quantity": "energy of the whole removal from this site", "definition": "[the starting surface] + CO → [the surface without its In atom and 3 F] + InF₃(CO)", "eV": {"r²SCAN+rVV10": 6.1, "HSE06-D3(BJ)": 5.67, "rev-vdW-DF2": 5.09, "RPBE": 3.57, "ωB97M-V": 6.19}, "agreement": "The 4 methods with dispersion agree on the sign, and span 1.10 eV, or 18% of r²SCAN+rVV10's value. RPBE, without dispersion, has the same sign as r²SCAN+rVV10."}], "notes": ["DFT gave no minimum for the In atom with 1 CO on it. As it relaxed the proposed forms, a ligand broke up or bonded to another atom than a metal's. So the values that need it aren't given."], "states": {"about": "All of these are r²SCAN+rVV10's, unless a key names another method. An atom's number is its place in the cell, and a bonded neighbour is any atom within about 1.3 times the sum of the covalent radii. A slab's gap and edges are those of the whole thin slab at its k-points, surface states and underside included, so they aren't the material's own. Those points omit Γ, so they can overstate even the slab's gap, and serve only to compare states. Where a molecule has no bound empty level, its LUMO is a state of its box. The dipole is the whole cell's, and is positive where its positive end is on top. Numbers differ from state to state. Positions are those of the reacting atom, its ligands and their bonded neighbours, or of the atoms around a vacancy, with the vacuum along +z.", "each": [{"state": "the starting surface", "formula": "In₄₈O₆₆F₁₂", "bonded_neighbours_Å": {"In102": "O85 2.11, O86 2.11, O84 2.11, F122 2.22, F123 2.22, F121 2.22"}, "bonds_that_tie_it_to_the_surface_Å": {"In102": [2.11, 2.11, 2.11, 2.22, 2.22, 2.22]}, "bader_charges_e": {"In102": 2.03}, "gap_eV": {"r²SCAN+rVV10": 1.99, "HSE06-D3(BJ)": 2.96}, "band_edges_from_the_vacuum_eV": {"r²SCAN+rVV10": {"highest_filled": -7.25, "lowest_empty": -5.26}, "HSE06-D3(BJ)": {"highest_filled": -7.94, "lowest_empty": -4.98}}, "dipole_e_Å": 0.04, "positions_Å": "O84 15.99 0.97 12.30; O85 14.33 -1.93 12.30; O86 12.65 0.96 12.30; In102 14.32 0.00 13.16; F121 14.38 1.89 14.32; F122 12.66 -0.89 14.32; F123 15.92 -0.99 14.32"}, {"state": "CO", "formula": "CO", "bader_charges_e": {"C1": 1.21}}, {"state": "the surface without its In atom and 3 F", "formula": "In₄₇O₆₆F₉", "other_starts_relaxed_by_dft_lie_higher_by_eV": [0.38, 0.4, 0.47], "bonded_neighbours_Å": {"O86": "In110 2.06, In61 2.08, In100 2.13", "O85": "In109 2.06, In59 2.08, In101 2.13", "O84": "In108 2.06, In60 2.08, In99 2.13", "F120": "In110 2.12, In101 2.21", "F121": "In109 2.12, In99 2.21", "In110": "O86 2.06, O92 2.15, O89 2.15, O117 2.16, F120 2.12", "In109": "O85 2.06, O91 2.15, O88 2.15, O119 2.16, F121 2.12", "In108": "O84 2.06, O90 2.15, O87 2.15, O118 2.16, F122 2.12"}, "gap_eV": {"r²SCAN+rVV10": 1.71, "HSE06-D3(BJ)": 2.71}, "dipole_e_Å": 0.43, "positions_Å": "O84 16.06 0.93 12.23; O85 14.26 -1.97 12.23; O86 12.65 1.04 12.23; In108 16.14 2.71 13.27; In109 15.75 -2.93 13.27; In110 11.07 0.22 13.27; F120 12.13 -1.15 14.48; F121 16.41 -1.32 14.48"}, {"state": "InF₃(CO)", "formula": "InCOF₃", "bonded_neighbours_Å": {"In1": "F3 1.94, F2 1.94, F4 1.94, C5 2.50"}, "bader_charges_e": {"In1": 2.04, "F2": -0.71, "F3": -0.71, "F4": -0.71, "C5": 1.22}, "homo_lumo_gap_eV": {"r²SCAN+rVV10": 5.36, "HSE06-D3(BJ)": 7.06}, "positions_Å": "In1 8.09 9.31 7.37; F2 6.39 9.19 6.45; F3 8.32 10.61 8.78; F4 9.65 8.46 6.59; C5 7.60 7.42 8.92; O6 7.38 6.56 9.61"}, {"state": "InF₃", "formula": "InF₃", "bonded_neighbours_Å": {"In1": "F4 1.92, F3 1.92, F2 1.92"}, "bader_charges_e": {"In1": 2.05, "F4": -0.68}}]}, "run_times": ["r²SCAN+rVV10 relaxation in our DFT code, with the learned potential PET-MAD choosing the steps, 10 runs (122 to 128 atoms): 87 to 643 s each on 16 vCPUs (AMD EPYC, Intel Xeon).", "r²SCAN+rVV10 single point in our DFT code, with a search for lower electronic states, 10 runs (122 to 128 atoms): 194 to 368 s each on 16 vCPUs (AMD EPYC, Intel Xeon).", "search for low forms with the learned potential PET-MAD and D3(BJ), 5 runs (122 to 128 atoms): 1,917 to 3,901 s each on 16 vCPUs (AMD EPYC, Intel Xeon).", "search for low forms with the learned potential PET-MAD and D3(BJ) (126 atoms): 1,986 s on 32 vCPUs (AMD EPYC).", "rev-vdW-DF2 single point in our DFT code, with a search for lower electronic states, 3 runs (122 to 126 atoms): 163 to 205 s each on 16 vCPUs (AMD EPYC).", "RPBE single point in our DFT code, with a search for lower electronic states, 3 runs (122 to 126 atoms): 143 to 189 s each on 16 vCPUs (AMD EPYC).", "HSE06-D3(BJ) single point in our DFT code, with a search for lower electronic states, 2 runs (122 to 126 atoms): 30 to 31 s each on one H200.", "ωB97M-V single point in our DFT code, with a search for lower electronic states, 2 runs (122 to 126 atoms): 99 to 112 s each on one H200.", "search for a molecule's low forms with the learned potential OrbMol-v2, 3 runs (3 to 6 atoms): 7 to 20 s each on 8 vCPUs (AMD EPYC).", "r²SCAN+rVV10 relaxation of a molecule in our DFT code, with the learned potential OrbMol-v2 choosing the steps, 3 runs (2 to 6 atoms): 11 to 30 s each on 16 vCPUs (AMD EPYC, Intel Xeon).", "r²SCAN+rVV10 single point of a molecule in our DFT code, with a search for lower electronic states, 3 runs (2 to 6 atoms): 34 to 120 s each on 8 vCPUs (AMD EPYC, Intel Xeon).", "rev-vdW-DF2 single point of a molecule in our DFT code, with a search for lower electronic states, 3 runs (2 to 6 atoms): 18 to 35 s each on 8 vCPUs (AMD EPYC, Intel Xeon).", "RPBE single point of a molecule in our DFT code, with a search for lower electronic states, 3 runs (2 to 6 atoms): 11 to 20 s each on 8 vCPUs (AMD EPYC, Intel Xeon).", "HSE06-D3(BJ) single point of a molecule in our DFT code, with a search for lower electronic states, 2 runs (2 to 4 atoms): 18 to 23 s each on 8 vCPUs (AMD EPYC).", "ωB97M-V single point of a molecule in our DFT code, with a search for lower electronic states, 2 runs (2 to 4 atoms): 58 to 92 s each on 8 vCPUs (AMD EPYC).", "HSE06-D3(BJ) single point in our DFT code, with a search for lower electronic states (122 atoms): 34 s on one H100.", "ωB97M-V single point in our DFT code, with a search for lower electronic states (122 atoms): 114 s on one H100.", "HSE06-D3(BJ) single point of a molecule in our DFT code, with a search for lower electronic states (6 atoms): 41 s on 16 vCPUs (Intel Xeon).", "ωB97M-V single point of a molecule in our DFT code, with a search for lower electronic states (6 atoms): 69 s on 16 vCPUs (AMD EPYC)."]}